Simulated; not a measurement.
{"formula": "CaZn2P2", "space_group": "P-3m1", "property": "relaxed structure and ground state", "method": {"name": "LDA", "program": "dft", "in_general": "The crystal is relaxed with density functional theory in a plane-wave PAW code, using LDA, the local density approximation, with spin. DFT starts from a learned potential's guess (PET-MAD or PET-OMat) where that lies near the starting structure, and from the starting structure too where the guess goes far. A few collinear magnetic orders are tried wherever a moment survives, and the relaxation keeps the starting symmetry unless such an order lowers it. All this is at 0 K, for perfectly ordered crystals, without zero-point energy, spin–orbit coupling, a Hubbard U or long-range dispersion forces.", "caveats": ["Its PAW files were made for PBE, and in tests two programs' LDA formation energies typically differed by 0.01 eV per atom, and by 0.02 in oxides."]}, "values": {"volume_Å3_per_atom": 17.86, "density_g_per_cm3": 4.33, "formation_energy_eV_per_atom": -0.749, "band_gap_eV": 0.64, "least_direct_gap_eV": 1.01, "magnetic_order": "none"}, "structure": {"cell": {"a": 3.939, "c": 6.643}, "sites": [["Ca", "1a", 0, 0, 0], ["Zn", "2d", "1/3", "2/3", 0.3659], ["P", "2d", "1/3", "2/3", 0.7389]], "relaxed_in": "LDA", "starting_structure": "a measured one from the Crystallography Open Database", "before_relaxation": {"space_group": "P-3m1", "cell": {"a": 4.038, "c": 6.836}, "sites": [["Ca", "1a", 0, 0, 0], ["Zn", "2d", "1/3", "2/3", 0.3682], ["P", "2d", "1/3", "2/3", 0.7394]]}}, "measured": ["Measured at an unlisted temperature: a = 4.038 Å and c = 6.836 Å (Zeitschrift für Naturforschung B 32, 753, 1977; COD 7221217). The relaxed volume is 7.5% smaller. In the measured cell, the relaxed fractional coordinates put every atom within 0.02 Å of its measured place."], "notes_on_the_results": {"notes": ["Relaxed CaZn₂P₂: space group P-3m1, 5 atoms in the primitive cell, 17.86 Å³ per atom, 4.33 g/cm³", "Neighbours: Ca has 6 P at 2.86 Å [CaP₆ octahedron]. Zn has 4 P (3 at 2.38 and 1 at 2.48 Å) and 3 Zn at 2.89 Å [ZnP₄ tetrahedron]. P has 4 Zn (3 at 2.38 and 1 at 2.48 Å) and 3 Ca at 2.86 Å. The shortest Ca–Zn distance is 3.33 Å and Ca–Ca 3.94 Å.", "Formation energy: −0.749 eV per atom, from fcc Ca (space group Fm-3m), hcp Zn (space group P6_3/mmc) and black P (space group Cmce; measured enthalpies usually start from red P or else from white P, which lies higher).", "Magnetism: no moments survive from a start with parallel spins.", "Band gap (LDA): 0.64 eV, indirect, from Γ to M. The least direct gap is 1.01 eV, at Γ."]}, "run_times": {"this_calculation": ["LDA single point, 3 runs (5 atoms): from 3 s (144 k-points, spin-polarised) to 4 s (576 k-points) on 4 vCPUs (AMD EPYC), summing to 10 s.", "LDA relaxation (5 atoms, 243 k-points, 5 steps): 11 s on 4 vCPUs (Intel Xeon).", "LDA single point with band energies, 2 runs (5 atoms, 288 k-points): 3 s (bands at 9 k-points) and 5 s (bands at 162 k-points) on 4 vCPUs (AMD EPYC).", "Together these used 1.9 vCPU-minutes."]}}